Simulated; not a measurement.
{"material": "amorphous SiO₂/largely crystalline HfO₂ with an oxide layer of V, at 3.6×10¹⁴ cations/cm²", "family": "thinner and thicker dipole layers between amorphous silica and largely crystalline hafnia", "design": {"dopant": "V", "codopant": null, "share": 50, "cations": 4}, "added_cations_1e14_per_cm2": {"V": 3.63}, "method": "Learned potentials made this structure. NEP89 quenched the two films, and PET-MAD relaxed them, and then, with every mass set to 25 u, melted the middle of the stack at 5000 K, held it at 3200 K for 4.5 ps, cooled it to 1400 K in 9 ps and then to 100 K, and relaxed it. r²SCAN at 500 eV (PAW, Γ point, dipole correction) then relaxed it for up to 12 steps, towards 0.12 eV/Å. Atoms tagged 0 stayed where the potentials put them, and those tagged 2 moved as one body. The undoped stacks' and crystalline oxides' values were calculated beforehand in the DFT code, with the same PAW files. A threshold shift is the vacuum step of a blank, which is the same stack with a layer of HfO₂, less this stack's. The blank's layer has as many cations as this one. What HSE06 adds to the blank is taken from a blank with eight. No cell was tested for whether bonds still join the silica to the hafnia.", "check_against_measurements": "At this dose the method failed its check. With La, Al and Y, mean shifts from the blank were 0.165 V off, where predicting no shift gives 0.166, though the three came out in the measured order. From the stack with no layer, which wasn't the check's zero, they were 0.05 V off. The measured values were interpolated or scaled from other doses, and the other elements and quantities are unchecked at this one. No measured shift was compared for V.", "limits": "There is no silicon channel, gate metal or fixed charge, and the layer was put at the interface by hand. The potentials have no explicit long-range electrostatics. PET-MAD's energies favour large dipoles more than r²SCAN's do, so it probably exaggerates differences between layers. The slab's free faces can set its gap. The melt's height is fixed by an assumed volume for each oxide, which the added thickness mostly repeats.", "note": "This is one small glass. Its step scatters from glass to glass by 0.6 to 1.2 V, depending on the layer, so only the mean of many is a prediction. A state's shares are as the DFT code divides it among the atoms, and another division would give other shares.", "zero_of_the_shifts": "The blank only adds HfO₂ to HfO₂, which should shift nothing, yet its vacuum step lies 0.21 ± 0.05 V from that of the stack with no layer, for an unknown cause. So the zero of these shifts is unsure by about that much, and those from the blank were mostly more negative than the measured ones. This layer's mean shift is negative from the blank and positive from the stack with no layer, so the calculation doesn't show which way it moves a threshold.", "threshold_shift_of_all_cells_V": {"mean": -0.183, "standard_error": 0.064, "cells": 127, "mean_from_the_stack_with_no_layer": 0.032}, "r2SCAN": {"vacuum_step_hafnia_less_silica_eV": -0.852, "slab_gap_eV": 1.704, "highest_filled_state_shares": {"O": 0.94, "Si": 0.0, "Hf": 0.06, "V": 0.0}, "lowest_empty_state_shares": {"O": 0.26, "Si": 0.02, "Hf": 0.0, "V": 0.72}, "threshold_shift_V": -0.068, "largest_force_left_eV_per_angstrom": 0.089, "dopants": {"V": {"effective_coordination_number": 3.53, "oxygen_bond_angstrom": 1.703, "share_of_its_oxygens_on_Si": 0.33, "share_of_its_oxygens_on_Hf": 0.47}}, "Si_O_Si_bridges": 43, "oxygens_on_one_Si": 10, "O_O_bonds": 0}, "structure_from_the_learned_potentials": {"cell_angstrom": [10.5, 10.5, 28.0], "elements": "O Si O Si O O O O O O Si O Si O O O O Si O Si O O O Si O O Si O O O O Si Si Si O O Si O Si O O O O O O O Si Si Si O Si O Si Si O Si O O O O Si O Si Si O O O O O O Si O O Hf O O Hf Hf Hf Hf O Hf O O Hf O Hf Hf Hf Hf O Hf O O O Hf O O Hf Hf O O O O O O O O O O O Hf Hf O O O O O Hf O Hf Hf O Hf Hf O O O Hf O O O O O O O Hf O O O O O O O V O O V O O O O O V O V O O", "tags": "01110011101001001010010001100110000011100011000111010000011110111111101121121222211212222111122112211222212212121121222121121112222112111112121111111111111111", "positions_angstrom": [[3.092, 1.121, 7.433], [9.244, 9.306, 10.811], [5.504, 5.93, 9.233], [6.474, 8.567, 10.819], [2.183, 6.984, 5.642], [3.866, 6.94, 7.682], [1.257, 1.96, 9.565], [9.615, 8.374, 9.498], [3.087, 10.408, 11.743], [9.058, 6.115, 8.351], [3.725, 10.065, 10.29], [5.565, 9.463, 7.275], [1.804, 0.98, 8.399], [10.214, 8.656, 11.976], [3.583, 2.873, 5.619], [0.832, 9.074, 6.28], [9.343, 2.806, 10.284], [8.568, 6.41, 6.841], [2.427, 10.113, 9.269], [7.041, 9.083, 7.836], [3.903, 4.361, 7.916], [0.324, 6.067, 13.5], [1.005, 6.893, 7.954], [4.42, 4.039, 6.402], [9.868, 6.897, 5.951], [6.829, 7.036, 11.18], [5.234, 1.93, 10.727], [9.535, 0.22, 5.272], [8.294, 2.97, 7.902], [2.828, 1.8, 13.457], [4.708, 0.75, 9.765], [8.001, 0.454, 5.805], [0.483, 0.132, 6.007], [3.167, 1.306, 5.828], [6.786, 10.088, 5.067], [8.024, 4.979, 6.218], [3.82, 4.539, 11.312], [0.276, 6.335, 10.508], [8.999, 3.112, 15.861], [7.524, 7.674, 7.083], [7.779, 2.079, 5.626], [0.487, 0.898, 7.454], [7.0, 8.883, 9.356], [8.75, 1.681, 15.19], [7.997, 10.326, 7.334], [5.934, 3.531, 6.608], [3.774, 6.914, 6.038], [7.961, 3.195, 9.545], [3.872, 0.666, 12.944], [4.863, 8.888, 10.724], [7.532, 3.424, 6.55], [5.345, 4.968, 11.655], [3.947, 5.738, 8.789], [5.308, 9.598, 5.678], [4.627, 8.132, 5.326], [0.841, 7.464, 6.43], [4.285, 0.281, 5.26], [6.685, 2.328, 10.119], [4.858, 6.989, 13.48], [9.737, 0.26, 10.354], [10.472, 1.688, 10.541], [4.343, 5.45, 5.574], [10.266, 6.931, 9.073], [6.358, 5.627, 10.562], [7.591, 4.683, 10.111], [2.788, 4.619, 12.575], [4.044, 3.055, 10.705], [3.13, 5.5, 10.162], [0.542, 1.703, 12.032], [1.712, 0.873, 5.196], [1.205, 1.718, 13.486], [5.216, 1.354, 12.278], [3.76, 3.137, 20.926], [6.848, 8.46, 17.455], [5.874, 8.573, 15.529], [8.961, 8.383, 22.881], [9.263, 6.519, 15.188], [10.257, 3.132, 22.509], [2.346, 8.384, 21.408], [5.009, 3.132, 22.51], [6.481, 10.132, 21.118], [3.843, 10.287, 18.842], [8.228, 9.909, 17.046], [9.01, 6.631, 20.923], [9.328, 10.105, 18.797], [8.96, 1.385, 22.88], [10.257, 6.632, 22.508], [10.259, 10.131, 22.51], [7.594, 1.382, 21.405], [1.455, 4.95, 17.466], [3.042, 8.406, 19.276], [3.879, 3.005, 18.859], [0.776, 3.236, 14.003], [9.009, 10.131, 20.923], [3.712, 8.385, 22.884], [6.631, 5.116, 17.456], [5.188, 9.529, 17.628], [3.711, 4.889, 22.885], [2.345, 4.885, 21.409], [3.842, 6.582, 18.804], [8.04, 6.739, 17.002], [0.902, 4.882, 22.931], [3.711, 1.386, 22.883], [8.961, 4.884, 22.881], [1.232, 6.634, 21.12], [10.467, 6.227, 16.829], [9.011, 3.133, 20.922], [6.154, 8.382, 22.929], [0.218, 10.326, 17.062], [6.483, 3.132, 21.12], [5.762, 5.572, 15.714], [5.009, 10.132, 22.51], [9.58, 10.307, 15.455], [10.286, 8.33, 18.933], [6.153, 1.382, 22.932], [0.699, 0.602, 14.485], [1.232, 3.133, 21.121], [1.232, 10.134, 21.121], [7.596, 4.882, 21.405], [7.977, 1.395, 19.303], [2.344, 1.384, 21.409], [9.428, 6.587, 18.717], [5.53, 0.996, 15.858], [7.594, 8.383, 21.406], [1.325, 1.45, 17.484], [2.618, 4.875, 19.307], [2.436, 1.307, 19.231], [3.76, 10.134, 20.925], [5.008, 6.632, 22.509], [6.481, 6.632, 21.118], [3.761, 6.635, 20.925], [7.86, 4.947, 19.21], [10.377, 2.974, 16.859], [0.903, 8.383, 22.933], [9.029, 4.475, 15.025], [10.439, 1.46, 18.95], [9.082, 3.037, 18.839], [2.134, 5.028, 15.281], [2.515, 3.128, 17.306], [0.903, 1.382, 22.933], [10.453, 4.802, 18.917], [6.153, 4.881, 22.931], [7.76, 8.502, 19.256], [5.717, 6.905, 18.18], [5.938, 6.965, 14.642], [4.992, 1.434, 18.921], [7.562, 6.774, 14.091], [1.561, 4.744, 13.817], [7.897, 3.426, 17.095], [5.041, 4.504, 18.404], [2.695, 6.444, 17.283], [4.116, 10.138, 14.169], [2.143, 7.537, 12.076], [0.623, 7.174, 12.039], [7.75, 9.373, 11.531], [4.632, 10.219, 15.883], [9.589, 8.451, 14.866], [3.103, 0.216, 16.874]]}, "structure_after_r2SCAN": {"cell_angstrom": [10.5, 10.5, 28.0], "elements": "O Si O Si O O O O O O Si O Si O O O O Si O Si O O O Si O O Si O O O O Si Si Si O O Si O Si O O O O O O O Si Si Si O Si O Si Si O Si O O O O Si O Si Si O O O O O O Si O O Hf O O Hf Hf Hf Hf O Hf O O Hf O Hf Hf Hf Hf O Hf O O O Hf O O Hf Hf O O O O O O O O O O O Hf Hf O O O O O Hf O Hf Hf O Hf Hf O O O Hf O O O O O O O Hf O O O O O O O V O O V O O O O O V O V O O", "tags": "01110011101001001010010001100110000011100011000111010000011110111111101121121222211212222111122112211222212212121121222121121112222112111112121111111111111111", "positions_angstrom": [[3.092, 1.121, 7.433], [9.303, 9.382, 10.781], [5.517, 5.927, 9.208], [6.54, 8.649, 10.831], [2.183, 6.984, 5.642], [3.866, 6.94, 7.682], [1.295, 2.027, 9.519], [9.639, 8.428, 9.463], [3.232, 10.488, 11.876], [9.058, 6.115, 8.351], [3.76, 10.136, 10.375], [5.565, 9.463, 7.275], [1.804, 0.98, 8.399], [10.314, 8.763, 11.925], [3.583, 2.873, 5.619], [0.832, 9.074, 6.28], [9.398, 2.877, 10.272], [8.568, 6.41, 6.841], [2.442, 10.174, 9.359], [7.041, 9.083, 7.836], [3.903, 4.361, 7.916], [0.782, 6.594, 13.525], [1.005, 6.893, 7.954], [4.42, 4.039, 6.402], [9.868, 6.897, 5.951], [6.971, 7.11, 11.049], [5.318, 1.998, 10.746], [9.535, 0.22, 5.272], [8.294, 2.97, 7.902], [3.078, 2.106, 13.292], [4.687, 0.851, 9.81], [8.001, 0.454, 5.805], [0.483, 0.132, 6.007], [3.167, 1.306, 5.828], [6.786, 10.088, 5.067], [8.024, 4.979, 6.218], [3.931, 4.674, 11.377], [0.273, 6.387, 10.514], [9.626, 3.776, 16.007], [7.524, 7.674, 7.083], [7.779, 2.079, 5.626], [0.487, 0.898, 7.454], [7.029, 9.031, 9.363], [9.309, 2.353, 15.351], [7.997, 10.326, 7.334], [5.934, 3.531, 6.608], [3.774, 6.914, 6.038], [8.008, 3.227, 9.537], [4.053, 0.838, 12.996], [4.928, 8.966, 10.746], [7.532, 3.424, 6.55], [5.435, 5.169, 11.693], [3.947, 5.738, 8.789], [5.308, 9.598, 5.678], [4.627, 8.132, 5.326], [0.841, 7.464, 6.43], [4.285, 0.281, 5.26], [6.751, 2.343, 10.088], [5.537, 7.558, 13.481], [9.816, 0.342, 10.357], [10.541, 1.777, 10.538], [4.343, 5.45, 5.574], [10.259, 6.956, 9.071], [6.427, 5.702, 10.517], [7.621, 4.709, 10.086], [2.974, 4.93, 12.679], [4.181, 3.177, 10.814], [3.166, 5.521, 10.182], [0.656, 1.87, 12.009], [1.712, 0.873, 5.196], [1.461, 2.034, 13.386], [5.416, 1.402, 12.275], [4.342, 3.807, 21.081], [7.385, 9.101, 17.59], [6.376, 9.13, 15.642], [9.543, 9.054, 23.036], [9.851, 7.184, 15.377], [10.84, 3.803, 22.664], [2.928, 9.055, 21.563], [5.592, 3.803, 22.665], [7.063, 10.803, 21.273], [4.415, 10.944, 18.987], [8.71, 10.582, 17.221], [9.592, 7.302, 21.078], [9.858, 10.786, 18.954], [9.543, 2.056, 23.035], [10.84, 7.302, 22.663], [10.841, 10.802, 22.664], [8.177, 2.053, 21.56], [2.009, 5.573, 17.605], [3.596, 9.056, 19.41], [4.448, 3.662, 19.023], [1.022, 3.553, 13.865], [9.592, 10.802, 21.078], [4.294, 9.056, 23.039], [7.181, 5.779, 17.617], [5.706, 10.153, 17.722], [4.293, 5.56, 23.04], [2.927, 5.556, 21.564], [4.376, 7.237, 18.929], [8.602, 7.391, 17.147], [1.484, 5.553, 23.086], [4.293, 2.056, 23.038], [9.543, 5.555, 23.036], [1.815, 7.305, 21.275], [11.049, 6.922, 17.016], [9.594, 3.803, 21.077], [6.736, 9.052, 23.084], [0.711, 11.027, 17.2], [7.065, 3.803, 21.275], [6.318, 6.18, 15.848], [5.591, 10.802, 22.665], [10.032, 10.943, 15.635], [10.818, 9.015, 19.086], [6.736, 2.053, 23.086], [1.082, 0.968, 14.477], [1.814, 3.803, 21.276], [1.814, 10.805, 21.276], [8.178, 5.553, 21.56], [8.543, 2.081, 19.441], [2.927, 2.054, 21.564], [9.984, 7.256, 18.883], [5.935, 1.497, 15.768], [8.177, 9.054, 21.56], [1.892, 2.082, 17.673], [3.172, 5.55, 19.448], [3.016, 1.95, 19.399], [4.342, 10.804, 21.08], [5.591, 7.302, 22.664], [7.064, 7.303, 21.273], [4.343, 7.306, 21.08], [8.423, 5.621, 19.36], [10.97, 3.61, 17.027], [1.485, 9.054, 23.088], [9.833, 5.106, 15.129], [11.012, 2.125, 19.14], [9.661, 3.709, 18.996], [2.363, 5.328, 15.381], [3.082, 3.753, 17.484], [1.485, 2.052, 23.088], [11.015, 5.461, 19.077], [6.736, 5.552, 23.086], [8.286, 9.163, 19.397], [6.264, 7.551, 18.33], [6.521, 7.537, 14.737], [5.556, 2.086, 19.023], [8.152, 7.339, 14.248], [1.745, 5.098, 13.914], [8.519, 4.164, 17.2], [5.618, 5.143, 18.572], [3.322, 6.996, 17.336], [4.318, 10.498, 14.356], [2.308, 7.865, 11.544], [0.85, 7.382, 11.878], [7.827, 9.44, 11.532], [5.064, 10.721, 15.976], [10.051, 9.09, 15.021], [3.604, 0.81, 17.034]]}, "run_times": ["melt and quench of 2 cells with the learned potential PET-MAD, 64 runs (158 atoms): 4,164 to 5,514 s each on 4 vCPUs (AMD EPYC).", "r²SCAN relaxation, 128 runs (158 atoms): 107 to 878 s each on 16 vCPUs (AMD EPYC, Intel Xeon).", "HSE06 single point, 4 runs (158 atoms): 490 to 1,251 s each on 16 vCPUs (AMD EPYC, Intel Xeon)."]}